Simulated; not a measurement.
{"series": "Guests put into the same voids of amorphous TiSi, in which only the guest changes", "guest": "Pt", "host": "amorphous TiSi", "what": "One extra Pt atom, put in turn into each cell's roomiest void and the roomiest that lies 4.5 Å or more from that, and the lowest way that was found out of the place in which it comes to rest. That can be the site of a host atom, which it has pushed away. These are single hops, often uphill or with neighbours moving too, and not a path across the film.", "method": "Plane-wave PAW DFT in our DFT code, in neutral cells at the host's own lattice, with a Gaussian smearing of 0.1 eV and no vibrational terms. r²SCAN relaxed the atoms to about 0.025 eV/Å, and ran climbing-image elastic bands to 0.06, at the one k-point (¼, ¼, ¼) and without the program's default test that a top has only one unstable direction. Its energies are single points with a search for lower electronic states, on a shifted 2×2×2 mesh, with a smooth cutoff centred on 570 eV, and are extrapolated to no smearing. PBEsol and RPBE have the same structures, scaled to the host's volume in that functional, with no relaxation or search of their own, so a very low barrier can come out negative. They start from r²SCAN's state, or for a foreign guest from V to Ni afresh, with a moment on it.", "search": "The learned potential PET-MAD-S 1.6 let the guest fall, up to six times, to any lower state that it found within 2 Å or behind a barrier under 0.3 eV. It then pulled it in up to 16 directions until it rested in a well 2 Å or more away, and relaxed up to six of those paths. r²SCAN ran up to four of the lowest. From r²SCAN's start, another learned potential then made bands to up to 32 points around the guest, and r²SCAN ran up to three of the lowest. Where r²SCAN met a lower start, both searches proposed again from there, for up to six rounds in all. r²SCAN's lowest band from the last start that moves the guest 1.8 Å or more is given, with any that ends in a well preferred. In 2 of the voids a like guest's result pointed to a much lower path or site, so its path, or its whole structure with this guest in its place, was tried too, with more rounds from any lower start. ", "definitions": "The solution energy is the cell's with the guest, less the host's and that of an atom of the guest's element. Where the host relaxed to a lower state once the guest was taken out, that state is the reference (host_settled_by_eV). The barrier is the path's top over its start, and the top over the element is the sum of those two. Any settling of the glass along the path counts in its top and end. An element's reference is its crystal, relaxed in each functional: face-centred cubic Pt. A rate is (kT/h) exp(−barrier/kT), with that prefactor assumed, for a guest that is already at the start. It ignores the hop back, and so is no rate of diffusion. Neighbours lie within 0.45 Å of the sum of the two covalent radii. Charges and volumes are Bader's, and are null where the program warned of unstable basins at or beside the guest, and for Be, whose charges proved erratic. Moments are Hirshfeld's, and in a host that is otherwise no magnet a small one on the cell alone may be an artefact. atoms_near lists those within 3.6 Å of the guest, by their x, y and z from it in Å. band is at the one k-point, and gives each image's distance of the guest from its start in Å, and its energy in eV. Of the other bands, an unfinished one was usually stopped as too high, so its top is no saddle, and one to no well ends under 0.05 eV below its top. band's_warnings are the program's own codes. estimated_change_at_a_relaxed_volume_eV comes from the pressures and the bulk modulus, and isn't included in any value.", "lab_check": "This missed its check. It rests on three loose measurements of Cu's activation energy, with a mark of 25% on average. The last probably includes the energy of solution, and our mean top over the element is 58% under it. We found no value that we could use for amorphous Ta–N, Ta–Si–N, Ti–Si–N, W–N or a carbide. In 32 scored cases in metallic glasses the same barrier was on average 53% off, and too low in all. So these single hops' barriers and rates shouldn't be taken for those of long-range diffusion. No solution energy was checked.", "known_errors": "Sites differ, so in nitrides and carbides a case's mean solution energy has a standard error of about 0.24 eV (34% of its typical size), and its mean barrier one of 0.23 eV (18%). In other hosts those are 0.16 eV (26%) and 0.18 eV (16%). A missed path leaves a barrier too high, and a missed site leaves a solution energy too high and usually its barrier too low. A settling of the glass that no run exposed counts as binding, and leaves a solution energy too low. The later rounds of the search lowered the first round's top by over 0.1 eV in 161 of 791 voids. In 5% of hops the motion across the top is chiefly the host's, so the barrier of the guest's own step may differ. In 15 cases, a search twice as hard from another seed moved 90 solution energies by a mean of 0.24 eV (31% of their mean size): 22 down and 14 up by over 0.1 eV, and at worst by 2.0. It moved 88 barriers by a mean of 0.29 eV (22% of their mean size): 22 down and 24 up by over 0.1 eV, and at worst by 2.5. It moved those 15 cases' mean barriers by a mean of 0.16 eV (12% of their mean size). Going from the one k-point to the mesh moved 1309 barriers of voids and vacancies by a mean of 0.05 eV (5% of their mean size), and a 3×3×3 mesh then moved 16 voids' barriers by a mean of 0.02 eV (1% of their mean size). VASP's r²SCAN, on the same structures, differed from 23 barriers by a mean of 0.005 eV (0.5% of their mean size). The test of a top's order left 13 voids' barriers unchanged, 12 of them in metallic glasses. Three more, in trial cells of nitrides, gave no comparison, as the repeat found a lower start. No larger cell was tried.", "the_host": {"cells": "3 periodic cells with no surface, chosen from four or five for a low energy and no strong Bragg peak, though so small a cell can be partly ordered or demixed. Learned potentials quenched them from the melt (NEP89, under 1 GPa, at about 2, 10 and 30 K/ps). The learned PET-MAD-S 1.6 annealed each briefly and kept whichever of 450 or more local disturbances, swaps of unlike atoms among them, lowered it, and r²SCAN relaxed it to about zero stress. Such a glass can still settle further, and a deposited film can be more porous, less pure or crystalline.", "atoms_in_a_cell": {"Si": 54, "Ti": 54}, "in_r²SCAN_without_spin": {"density_g_cm3": 4.21, "one_cell's_rough_bulk_modulus_GPa": 140, "states_at_the_Fermi_level_per_eV_and_atom": 0.58, "mean_Bader_charges_e": {"Si": -1.16, "Ti": 1.16}}}, "over_the_voids": {"solution_energy_eV": {"count": 6, "mean": {"r²SCAN": -1.35, "PBEsol": -1.23, "RPBE": -1.22}, "r²SCAN's_range": [-1.71, -0.77], "r²SCAN's_standard_error": 0.15, "methods'_agreement_beyond_0.05_eV": {"on_each_member's_sign": {"agree": 6, "disagree": 0}, "on_each_pair's_order": {"agree": 14, "disagree": 0, "too_close_to_tell": 1}}}, "barrier_eV": {"count": 6, "mean": {"r²SCAN": 1.33, "PBEsol": 1.34, "RPBE": 1.23}, "r²SCAN's_range": [1.0, 1.66], "r²SCAN's_standard_error": 0.1, "methods'_agreement_beyond_0.05_eV": {"on_each_member's_sign": {"agree": 6, "disagree": 0}, "on_each_pair's_order": {"agree": 14, "disagree": 0, "too_close_to_tell": 1}}}, "top_over_the_element_eV": {"count": 6, "mean": {"r²SCAN": -0.02, "PBEsol": 0.11, "RPBE": 0.0}, "r²SCAN's_range": [-0.57, 0.32], "r²SCAN's_standard_error": 0.14, "methods'_agreement_beyond_0.05_eV": {"on_each_member's_sign": {"agree": 5, "disagree": 1}, "on_each_pair's_order": {"agree": 13, "disagree": 0, "too_close_to_tell": 2}}}}, "voids": [{"cell": 1, "solution_energy_eV": {"r²SCAN": -1.58, "PBEsol": -1.45, "RPBE": -1.42}, "barrier_eV": {"PBEsol": 1.32, "RPBE": 1.22}, "top_over_the_element_eV": {"PBEsol": -0.13, "RPBE": -0.2}, "end_over_start_eV": {"RPBE": 0.87}, "log10_of_the_hop's_rate_per_s": {"100 °C": {"r²SCAN": -4.6, "PBEsol": -4.9, "RPBE": -3.6, "spread": 1.3}, "400 °C": {"r²SCAN": 3.5, "PBEsol": 3.3, "RPBE": 4.0, "spread": 0.7}}, "host_settled_by_eV": {"r²SCAN": 0.14}, "in_r²SCAN": {"start's_distance_from_the_void_Å": 0.6, "at_the_start": {"neighbours": {"Si": {"count": 6, "shortest_Å": 2.32, "mean_Å": 2.45}, "Ti": {"count": 4, "shortest_Å": 2.77, "mean_Å": 2.97}}, "charge_e": -2.15, "volume_Å³": 22.3, "moment_μB": 0.0, "atoms_near": "Si -1.70 -0.11 1.57; Si 1.52 -0.15 -1.81; Si -0.04 2.31 -0.82; Si -2.08 -0.17 -1.33; Si 1.79 -1.73 0.12; Si 1.86 1.69 0.71; Ti 1.18 -0.53 2.45; Ti -0.26 -2.41 -1.52; Ti -0.56 2.20 1.88; Ti -0.83 -2.81 1.52; Ti -0.09 1.28 -3.23"}, "host_atoms_displaced_over_1_Å_at_the_start": {"Si": 2, "Ti": 1}, "rise_in_the_cell's_pressure_on_insertion_GPa": 1.35, "estimated_change_at_a_relaxed_volume_eV": {"solution_energy": -0.09, "barrier": -0.04}, "at_the_top": {"neighbours": {"Si": {"count": 6, "shortest_Å": 2.3, "mean_Å": 2.47}, "Ti": {"count": 4, "shortest_Å": 2.61, "mean_Å": 2.79}}, "charge_e": -2.08, "volume_Å³": 21.1, "moment_μB": 0.0, "atoms_near": "Si -1.76 0.13 1.47; Si 2.42 0.19 0.12; Si 0.49 -0.81 2.29; Si -1.56 0.60 -1.84; Si 1.41 -0.92 -1.91; Si 0.93 2.28 0.85; Ti 1.06 1.63 -1.74; Ti 0.81 -2.55 0.31; Ti -1.45 2.54 -0.05; Ti -1.25 -2.12 -1.64; Si -1.44 -2.34 1.37; Ti -0.07 1.44 3.24"}, "moving_most_across_the_top": "Si, 2.3 Å from the guest", "at_the_end": {"neighbours": {"Si": {"count": 6, "shortest_Å": 2.27, "mean_Å": 2.57}, "Ti": {"count": 5, "shortest_Å": 2.65, "mean_Å": 2.79}}, "charge_e": -2.15, "volume_Å³": 21.6, "moment_μB": 0.0}, "jump_Å": 2.75, "neighbours_left_behind": 6, "other_atoms_that_moved_over_1_Å": ["Si 2.0", "Si 1.2"], "band": [[0.0, 0.0], [0.5, 0.19], [0.8, 0.47], [1.4, 0.48], [1.8, 0.43], [1.9, 0.85], [1.8, 1.06], [1.9, 1.28], [2.1, 1.35], [2.5, 1.17], [2.8, 0.98]], "other_bands'_tops_eV": ["1.40", "2.20", "2.22", "1.46 (to no well)", "1.65 (unfinished)", "2.79 (unfinished)"], "proposed_paths_that_gave_no_band": 1, "moved_with_spin": false, "rise_in_the_cell's_pressure_from_start_to_top_GPa": 0.29}}, {"cell": 1, "solution_energy_eV": {"r²SCAN": -1.22, "PBEsol": -1.07, "RPBE": -1.07}, "barrier_eV": {"r²SCAN": 1.47, "PBEsol": 1.49, "RPBE": 1.33}, "top_over_the_element_eV": {"r²SCAN": 0.25, "PBEsol": 0.42, "RPBE": 0.26}, "end_over_start_eV": {"r²SCAN": 0.78, "PBEsol": 0.83, "RPBE": 0.69}, "log10_of_the_hop's_rate_per_s": {"100 °C": {"r²SCAN": -6.9, "PBEsol": -7.2, "RPBE": -5.0, "spread": 2.2}, "400 °C": {"r²SCAN": 2.2, "PBEsol": 2.0, "RPBE": 3.2, "spread": 1.2}}, "in_r²SCAN": {"start's_distance_from_the_void_Å": 0.6, "at_the_start": {"neighbours": {"Si": {"count": 6, "shortest_Å": 2.33, "mean_Å": 2.54}, "Ti": {"count": 6, "shortest_Å": 2.59, "mean_Å": 2.95}}, "charge_e": -1.96, "volume_Å³": 21.7, "moment_μB": 0.0, "atoms_near": "Si -1.90 1.31 -0.32; Si 1.86 1.51 -0.39; Si 0.71 -0.04 -2.35; Ti -0.44 -2.49 -0.57; Si -1.06 -0.96 2.22; Si -0.55 2.15 1.49; Ti 1.44 0.52 2.25; Si 1.10 -1.97 1.53; Ti 2.47 -1.15 -0.73; Ti -0.02 2.54 -1.79; Ti -1.84 0.09 -2.60; Ti -2.95 -1.37 0.42"}, "host_atoms_displaced_over_1_Å_at_the_start": {}, "rise_in_the_cell's_pressure_on_insertion_GPa": 1.43, "estimated_change_at_a_relaxed_volume_eV": {"solution_energy": -0.07, "barrier": -0.02}, "at_the_top": {"neighbours": {"Si": {"count": 4, "shortest_Å": 2.37, "mean_Å": 2.53}, "Ti": {"count": 8, "shortest_Å": 2.67, "mean_Å": 2.99}}, "charge_e": null, "moment_μB": 0.0, "atoms_near": "Si -1.43 -1.58 1.03; Si 2.08 -1.20 -0.44; Si -0.54 1.23 -2.21; Ti 0.11 2.08 1.67; Si -0.37 -0.23 2.69; Ti -2.15 -0.86 -1.55; Ti 2.55 1.30 0.15; Ti 0.48 -1.40 -2.57; Ti 0.11 -3.04 -0.16; Si 0.66 2.91 -0.95; Ti -2.65 0.42 1.67; Ti -2.01 2.45 -0.40; Ti 1.89 -1.21 2.29"}, "moving_most_across_the_top": "Si, 2.7 Å from the guest", "at_the_end": {"neighbours": {"Si": {"count": 4, "shortest_Å": 2.48, "mean_Å": 2.55}, "Ti": {"count": 8, "shortest_Å": 2.79, "mean_Å": 2.99}}, "charge_e": -1.57, "volume_Å³": 22.9, "moment_μB": 0.0}, "jump_Å": 2.45, "neighbours_left_behind": 6, "other_atoms_that_moved_over_1_Å": ["Si 2.3", "Si 1.1"], "band": [[0.0, 0.0], [0.1, 0.18], [0.8, 0.76], [1.2, 0.75], [1.6, 1.13], [2.0, 1.36], [2.4, 1.51], [2.5, 1.42], [2.5, 0.92], [2.5, 0.72], [2.5, 0.68]], "other_bands'_tops_eV": ["1.62", "1.63", "1.63", "1.65 (unfinished)", "1.65 (unfinished)"], "moved_with_spin": false, "rise_in_the_cell's_pressure_from_start_to_top_GPa": 0.2}}, {"cell": 2, "solution_energy_eV": {"r²SCAN": -1.71, "PBEsol": -1.56, "RPBE": -1.54}, "barrier_eV": {"r²SCAN": 1.66, "PBEsol": 1.73, "RPBE": 1.55}, "top_over_the_element_eV": {"r²SCAN": -0.05, "PBEsol": 0.17, "RPBE": 0.02}, "end_over_start_eV": {"r²SCAN": 0.9, "PBEsol": 0.9, "RPBE": 0.87}, "log10_of_the_hop's_rate_per_s": {"100 °C": {"r²SCAN": -9.5, "PBEsol": -10.5, "RPBE": -8.1, "spread": 2.4}, "400 °C": {"r²SCAN": 0.7, "PBEsol": 0.2, "RPBE": 1.5, "spread": 1.3}}, "in_r²SCAN": {"start's_distance_from_the_void_Å": 0.4, "at_the_start": {"neighbours": {"Si": {"count": 4, "shortest_Å": 2.31, "mean_Å": 2.36}, "Ti": {"count": 6, "shortest_Å": 2.64, "mean_Å": 2.96}}, "charge_e": -2.17, "volume_Å³": 22.8, "moment_μB": 0.0, "atoms_near": "Si 1.78 -0.61 1.34; Si -1.72 -1.45 0.53; Si 0.80 -0.83 -2.06; Si -1.46 1.87 -0.61; Ti 0.23 1.99 1.71; Ti -1.86 -0.69 -1.90; Ti -0.23 -1.45 2.65; Ti -2.60 0.71 1.48; Ti 0.63 1.88 -2.37; Si 2.01 2.43 -0.36; Ti 0.22 -3.07 -0.85; Si 2.73 -1.81 -0.47; Ti 3.11 0.46 -1.38"}, "host_atoms_displaced_over_1_Å_at_the_start": {}, "rise_in_the_cell's_pressure_on_insertion_GPa": 1.19, "estimated_change_at_a_relaxed_volume_eV": {"solution_energy": -0.05, "barrier": -0.04}, "at_the_top": {"neighbours": {"Si": {"count": 3, "shortest_Å": 2.33, "mean_Å": 2.43}, "Ti": {"count": 7, "shortest_Å": 2.52, "mean_Å": 3.0}}, "charge_e": -1.77, "volume_Å³": 23.8, "moment_μB": 0.0, "atoms_near": "Si -1.01 1.33 -1.62; Si -1.04 -2.09 0.32; Ti 1.32 1.10 1.84; Si 2.31 -0.98 0.64; Ti -1.94 -0.24 2.04; Ti -1.08 -1.73 -2.12; Si 2.63 1.38 -0.49; Si 1.48 -1.69 -2.09; Ti 1.28 0.93 -2.64; Ti 0.79 -2.20 2.12; Ti 0.73 3.01 -0.63; Ti -1.63 2.54 1.31"}, "moving_most_across_the_top": "the guest", "at_the_end": {"neighbours": {"Si": {"count": 3, "shortest_Å": 2.32, "mean_Å": 2.43}, "Ti": {"count": 7, "shortest_Å": 2.55, "mean_Å": 2.86}}, "charge_e": -1.99, "volume_Å³": 23.0, "moment_μB": 0.0}, "jump_Å": 2.82, "neighbours_left_behind": 5, "other_atoms_that_moved_over_1_Å": ["Si 1.0"], "band": [[0.0, 0.0], [0.1, 0.08], [0.2, 0.57], [0.6, 1.27], [1.2, 1.7], [1.7, 1.59], [1.9, 1.47], [2.0, 1.39], [2.4, 1.6], [2.8, 1.08], [2.8, 0.92]], "other_bands'_tops_eV": ["2.17", "2.43 (unfinished)", "2.47 (unfinished)", "2.59 (unfinished)", "2.60 (unfinished)", "2.69 (unfinished)"], "moved_with_spin": false, "rise_in_the_cell's_pressure_from_start_to_top_GPa": 0.44}}, {"cell": 2, "solution_energy_eV": {"r²SCAN": -1.16, "PBEsol": -0.94, "RPBE": -1.0}, "barrier_eV": {"r²SCAN": 1.49, "PBEsol": 1.42, "RPBE": 1.33}, "top_over_the_element_eV": {"r²SCAN": 0.32, "PBEsol": 0.48, "RPBE": 0.33}, "end_over_start_eV": {"r²SCAN": 0.8, "PBEsol": 0.91, "RPBE": 0.8}, "log10_of_the_hop's_rate_per_s": {"100 °C": {"r²SCAN": -7.2, "PBEsol": -6.3, "RPBE": -5.0, "spread": 2.2}, "400 °C": {"r²SCAN": 2.0, "PBEsol": 2.5, "RPBE": 3.2, "spread": 1.2}}, "in_r²SCAN": {"start's_distance_from_the_void_Å": 2.5, "at_the_start": {"neighbours": {"Si": {"count": 4, "shortest_Å": 2.36, "mean_Å": 2.45}, "Ti": {"count": 7, "shortest_Å": 2.7, "mean_Å": 2.98}}, "charge_e": -1.9, "volume_Å³": 23.0, "moment_μB": 0.0, "atoms_near": "Si 0.81 1.77 1.33; Si -1.63 -0.93 -1.56; Si 1.99 -0.29 -1.49; Si -0.71 1.27 -2.06; Ti 0.03 -2.04 1.77; Ti -2.31 1.35 0.52; Ti 1.61 2.19 -1.31; Ti 0.51 -2.48 -1.68; Ti -0.63 0.29 2.97; Si 2.54 -1.74 0.34; Ti 2.50 0.14 1.89; Ti -2.73 -1.37 0.89; Si -1.39 -3.26 -0.03"}, "host_atoms_displaced_over_1_Å_at_the_start": {"Si": 2, "Ti": 1}, "rise_in_the_cell's_pressure_on_insertion_GPa": 1.54, "estimated_change_at_a_relaxed_volume_eV": {"solution_energy": -0.08, "barrier": -0.05}, "at_the_top": {"neighbours": {"Si": {"count": 5, "shortest_Å": 2.35, "mean_Å": 2.55}, "Ti": {"count": 5, "shortest_Å": 2.7, "mean_Å": 2.88}}, "charge_e": -1.94, "volume_Å³": 23.2, "moment_μB": 0.0, "atoms_near": "Si -0.62 -0.29 -2.24; Si 1.31 1.46 1.41; Si -0.07 1.94 -1.50; Si -0.53 -2.61 0.33; Ti -1.51 1.92 1.13; Ti 0.89 -1.39 2.16; Ti -2.15 -0.99 1.41; Si 2.59 0.13 -1.15; Ti 1.20 -2.09 -1.58; Ti -2.95 0.84 -1.39"}, "moving_most_across_the_top": "the guest", "at_the_end": {"neighbours": {"Si": {"count": 4, "shortest_Å": 2.29, "mean_Å": 2.42}, "Ti": {"count": 6, "shortest_Å": 2.58, "mean_Å": 2.84}}, "charge_e": -2.23, "volume_Å³": 24.0, "moment_μB": 0.0}, "jump_Å": 1.85, "neighbours_left_behind": 4, "other_atoms_that_moved_over_1_Å": ["Si 1.6", "Si 1.3"], "band": [[0.0, 0.0], [0.1, 0.09], [0.2, 0.34], [0.3, 0.73], [0.5, 1.14], [0.8, 1.47], [1.1, 1.55], [1.4, 1.46], [1.7, 1.17], [1.8, 0.99], [1.9, 0.92]], "other_bands'_tops_eV": ["1.55", "1.56", "1.65", "2.01", "2.13 (unfinished)", "2.19 (unfinished)"], "moved_with_spin": false, "rise_in_the_cell's_pressure_from_start_to_top_GPa": 0.37}}, {"cell": 3, "solution_energy_eV": {"r²SCAN": -1.64, "PBEsol": -1.54, "RPBE": -1.53}, "barrier_eV": {"r²SCAN": 1.07, "PBEsol": 1.12, "RPBE": 1.03}, "top_over_the_element_eV": {"r²SCAN": -0.57, "PBEsol": -0.42, "RPBE": -0.5}, "end_over_start_eV": {"r²SCAN": 0.82, "PBEsol": 0.81, "RPBE": 0.77}, "log10_of_the_hop's_rate_per_s": {"100 °C": {"r²SCAN": -1.6, "PBEsol": -2.2, "RPBE": -1.0, "spread": 1.2}, "400 °C": {"r²SCAN": 5.1, "PBEsol": 4.8, "RPBE": 5.4, "spread": 0.6}}, "in_r²SCAN": {"start's_distance_from_the_void_Å": 0.8, "at_the_start": {"neighbours": {"Si": {"count": 4, "shortest_Å": 2.34, "mean_Å": 2.45}, "Ti": {"count": 8, "shortest_Å": 2.61, "mean_Å": 2.91}}, "charge_e": -2.15, "volume_Å³": 22.7, "moment_μB": 0.0, "atoms_near": "Si 1.08 1.30 -1.61; Si -2.19 0.70 -0.51; Si 0.73 -1.77 -1.57; Ti -0.62 -0.51 2.48; Si 1.87 -0.02 1.85; Ti 1.22 2.25 1.03; Ti -2.00 -1.96 -0.42; Ti 2.76 -0.34 -0.59; Ti 1.17 -2.43 1.02; Ti -1.30 -0.20 -2.78; Ti -1.55 1.98 1.84; Ti -1.06 2.62 -1.50"}, "host_atoms_displaced_over_1_Å_at_the_start": {"Si": 1}, "rise_in_the_cell's_pressure_on_insertion_GPa": 1.46, "estimated_change_at_a_relaxed_volume_eV": {"solution_energy": -0.08, "barrier": -0.01}, "at_the_top": {"neighbours": {"Si": {"count": 3, "shortest_Å": 2.31, "mean_Å": 2.36}, "Ti": {"count": 7, "shortest_Å": 2.65, "mean_Å": 2.92}}, "charge_e": -2.21, "volume_Å³": 24.1, "moment_μB": 0.0, "atoms_near": "Si 1.14 -1.91 -0.62; Si 0.70 2.07 -0.92; Si -1.69 1.62 0.56; Ti -2.45 -0.92 0.42; Ti 2.63 0.52 0.17; Ti -1.68 1.01 -2.05; Ti 1.43 -1.60 1.87; Ti -0.68 0.50 2.84; Si -0.66 -2.88 0.55; Ti -0.98 -2.01 -2.16; Ti 0.69 2.84 1.60; Si 1.87 0.83 2.63; Ti 1.50 0.23 -3.06"}, "moving_most_across_the_top": "Si, 2.3 Å from the guest", "at_the_end": {"neighbours": {"Si": {"count": 3, "shortest_Å": 2.36, "mean_Å": 2.46}, "Ti": {"count": 7, "shortest_Å": 2.68, "mean_Å": 2.89}}, "charge_e": -2.03, "volume_Å³": 24.5, "moment_μB": 0.0}, "jump_Å": 2.0, "neighbours_left_behind": 5, "other_atoms_that_moved_over_1_Å": ["Si 2.0", "Si 1.3", "Si 1.3", "Ti 1.1", "Si 1.0"], "band": [[0.0, 0.0], [0.1, 0.17], [0.3, 0.39], [0.6, 0.65], [1.0, 0.92], [1.4], [1.6, 0.93], [1.7, 0.92], [2.0, 0.76], [2.0, 0.85], [2.0, 0.82]], "band's_warnings": ["neb_end_point"], "other_bands'_tops_eV": ["2.46", "1.84 (unfinished)", "1.85 (unfinished)"], "moved_with_spin": false, "rise_in_the_cell's_pressure_from_start_to_top_GPa": 0.13}}, {"cell": 3, "solution_energy_eV": {"r²SCAN": -0.77, "PBEsol": -0.84, "RPBE": -0.77}, "barrier_eV": {"r²SCAN": 1.0, "PBEsol": 1.0, "RPBE": 0.9}, "top_over_the_element_eV": {"r²SCAN": 0.23, "PBEsol": 0.16, "RPBE": 0.12}, "end_over_start_eV": {"r²SCAN": 0.24, "PBEsol": 0.4, "RPBE": 0.21}, "log10_of_the_hop's_rate_per_s": {"100 °C": {"r²SCAN": -0.6, "PBEsol": -0.6, "RPBE": 0.8, "spread": 1.4}, "400 °C": {"r²SCAN": 5.6, "PBEsol": 5.7, "RPBE": 6.4, "spread": 0.8}}, "in_r²SCAN": {"start's_distance_from_the_void_Å": 0.7, "at_the_start": {"neighbours": {"Si": {"count": 5, "shortest_Å": 2.45, "mean_Å": 2.61}, "Ti": {"count": 6, "shortest_Å": 2.54, "mean_Å": 2.79}}, "charge_e": -1.64, "volume_Å³": 21.0, "moment_μB": 0.0, "atoms_near": "Si 1.72 -1.73 -0.21; Ti 1.00 2.30 -0.42; Ti -2.30 -0.56 -0.96; Si 0.01 -1.59 -2.04; Si -1.58 2.04 0.40; Ti 0.08 -0.83 2.47; Si 1.01 1.50 2.00; Si -0.61 1.02 -2.45; Ti 1.89 0.21 -2.18; Ti -0.66 -2.93 0.09; Ti 2.92 -0.05 1.10; Si -2.39 -1.56 1.45; Si -2.08 0.45 2.88"}, "host_atoms_displaced_over_1_Å_at_the_start": {"Si": 2, "Ti": 3}, "rise_in_the_cell's_pressure_on_insertion_GPa": 1.3, "estimated_change_at_a_relaxed_volume_eV": {"solution_energy": -0.06, "barrier": -0.04}, "at_the_top": {"neighbours": {"Si": {"count": 4, "shortest_Å": 2.46, "mean_Å": 2.57}, "Ti": {"count": 5, "shortest_Å": 2.52, "mean_Å": 2.74}}, "charge_e": -1.57, "volume_Å³": 22.0, "moment_μB": 0.0, "atoms_near": "Si 0.63 -1.60 -1.76; Ti -2.46 0.29 0.46; Si -0.11 1.26 -2.20; Ti 1.43 2.09 0.16; Si 2.14 -1.38 0.26; Si -1.00 2.28 1.06; Ti 0.48 -0.59 2.68; Ti -0.13 -2.83 0.45; Ti 2.37 0.38 -1.81; Si -1.88 -1.68 1.92; Si -2.43 1.82 -1.73; Si 1.78 1.61 2.61"}, "moving_most_across_the_top": "the guest", "at_the_end": {"neighbours": {"Si": {"count": 5, "shortest_Å": 2.29, "mean_Å": 2.5}, "Ti": {"count": 7, "shortest_Å": 2.55, "mean_Å": 2.94}}, "charge_e": -2.12, "volume_Å³": 22.7, "moment_μB": 0.0, "cell's_moment_μB": 0.1}, "jump_Å": 2.28, "neighbours_left_behind": 4, "other_atoms_that_moved_over_1_Å": ["Si 1.4", "Ti 1.3"], "band": [[0.0, 0.0], [0.2, 0.53], [0.7, 1.01], [1.1, 0.84], [1.9, 0.65], [2.2, 0.33], [2.3, 0.33], [2.3, 0.28]], "other_bands'_tops_eV": ["1.01", "1.01", "1.34", "1.29 (unfinished)", "1.29 (unfinished)", "1.30 (unfinished)"], "moved_with_spin": false, "rise_in_the_cell's_pressure_from_start_to_top_GPa": 0.35}}], "run_times": ["a search for paths on the learned potential PET-MAD-S 1.6 (109 atoms): 3,070 s on 16 vCPUs (AMD EPYC).", "r²SCAN relaxations and elastic bands in our DFT code, for a guest in a void, 17 runs (109 atoms): 14 to 130 s each on one H100.", "searches for saddles and their ends with a learned potential, and not DFT, 6 runs (109 atoms): 78 to 216 s each on one shared H100.", "searches for lower electronic states, and single points in r²SCAN, PBEsol and RPBE, in our DFT code, 7 runs (108 to 109 atoms): 38 to 142 s each on one H100.", "a search for paths on the learned potential PET-MAD-S 1.6, 2 runs (109 atoms): 1,851 to 2,039 s each on 4 vCPUs (AMD EPYC).", "r²SCAN relaxation of an element's crystal in our DFT code (1 atoms): 10 s on 8 vCPUs (AMD EPYC).", "PBEsol relaxation of an element's crystal in our DFT code (1 atoms): 7 s on 8 vCPUs (AMD EPYC).", "RPBE relaxation of an element's crystal in our DFT code (1 atoms): 7 s on 8 vCPUs (AMD EPYC).", "searches for lower electronic states, and single points in r²SCAN, PBEsol and RPBE, in our DFT code, 3 runs (108 atoms): 1,001 to 1,197 s each on 16 vCPUs (AMD EPYC, Intel Xeon)."]}